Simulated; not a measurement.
{"formula": "Cr16SiC4", "space_group": "C2/m", "property": "altermagnetism and spin splitting", "method": {"name": "r²SCAN", "program": "dft", "known_error": "Its classing of a given order agreed with a second analysis for all 137 antiferromagnets in our tests, so it is as sure as the calculated order and structure."}, "notes": ["These values belong to the calculated collinear order, which may well not be the real one, and another order would have others.", "The remaining notes are on the crystal's structure and ground state.", "r²SCAN puts the magnetic metals Cr, Fe and Co too low in energy beside many of their compounds, so one that has been made can seem unstable, most of all where that element is among its competing phases.", "r²SCAN can give a metal moments that are too large, or that the real one lacks, and can choose the wrong order.", "r²SCAN's large moments on Cr made several metals' volumes over 5% too large in our tests."], "values": {"is_altermagnet": false, "largest_spin_moment_within_a_sphere_μB": 2.78}, "structure": {"cell": {"a": 10.251, "b": 7.789, "c": 6.44, "beta": 118.33}, "sites": [["Cr", "4g", 0, 0.321, 0], ["Cr", "4i", 0.116, 0, 0.2183], ["Cr", "4i", 0.2933, 0, 0.7165], ["Cr", "4i", 0.4027, 0, 0.2482], ["Cr", "8j", 0.116, 0.2715, 0.4552], ["Cr", "8j", 0.1455, 0.1562, 0.8744], ["Si", "2c", 0, 0, 0.5], ["C", "8j", 0.21, 0.2287, 0.2165]], "relaxed_in": "r²SCAN", "starting_structure": "a guess, made by putting other elements into another crystal's structure, and relaxing or resizing it with learned potentials"}, "ground_state": {"method": "r²SCAN", "program": "dft", "energy_above_hull_meV_per_atom": 102, "magnetic_order": "antiferromagnetic"}, "notes_on_the_results": {"notes": ["In the calculated order, spins are opposed in all of the Cr1–Cr6 pairs at 2.38 Å and in none of the Cr6–Cr6 pairs at 2.43 Å. An element's sites are numbered as they come in the structure. The real crystal's pattern can be another.", "It isn't an altermagnet, since a translation takes one spin's atoms to the other's, which makes the two spins' bands the same at every k-point. None of the orders that were searched is one."]}}